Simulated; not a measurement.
{"material": "amorphous Hf₃₇La₃₁Al₂₅Zr₇ oxynitride with 22% N", "nominal_atomic_percent": {"Al": 9.81, "Hf": 14.51, "La": 12.16, "N": 13.37, "O": 47.41, "Zr": 2.75}, "how_its_cells_were_made": "The learned potential PET-MAD-S 1.6 cooled 6 melts of about 99 atoms (starting temperature 4300 to 4500 K) at 94 to 99 K/ps, with its pressure corrected to DFT's, to 45% of their starting temperature, and then to 300 K in a few ps. VASP, in r²SCAN+rVV10 without spin, then relaxed each glass's atoms and volume at 0 K. Springs kept the hot anions from pairing. So fast a quench leaves more disorder than a real glass has, and the composition may really crystallise or unmix.", "cell": "Number 4 of 6. One cell's values scatter about the glass's.", "atoms_in_the_cell": {"Al": 10, "Hf": 14, "La": 11, "N": 13, "O": 46, "Zr": 3}, "structure": {"method": "A learned potential's quench, last relaxed in r²SCAN+rVV10 by our DFT code.", "cubic_cell_side_angstrom": 11.091, "positions_angstrom": {"Al": [[8.81, 9.5, 5.6], [6.58, 5.98, 10.35], [0.59, 8.15, 8.78], [7.45, 9.52, 2.96], [6.88, 0.91, 4.88], [3.59, 0.84, 4.24], [3.51, 10.23, 1.94], [10.12, 0.93, 4.53], [0.83, 6.02, 2.09], [6.22, 4.13, 1.38]], "Hf": [[0.89, 2.05, 9.74], [9.47, 7.82, 0.29], [4.75, 2.19, 6.45], [1.05, 1.62, 1.8], [4.73, 5.08, 7.35], [9.46, 4.13, 0.61], [4.39, 7.03, 2.0], [1.35, 10.15, 10.75], [8.76, 0.48, 10.36], [2.64, 0.02, 7.59], [8.5, 1.62, 2.27], [10.27, 11.0, 7.5], [3.62, 7.93, 8.4], [9.14, 6.95, 3.76]], "La": [[11.02, 5.19, 8.32], [1.95, 6.47, 5.43], [5.16, 8.46, 5.01], [3.16, 4.7, 10.72], [6.57, 10.47, 7.87], [7.6, 3.23, 8.14], [3.58, 3.89, 3.39], [8.1, 7.16, 7.74], [4.49, 1.41, 10.37], [0.21, 9.45, 2.89], [6.15, 9.37, 0.19]], "N": [[10.31, 5.92, 1.13], [8.89, 8.44, 2.39], [7.28, 10.14, 4.73], [9.02, 1.13, 8.49], [5.24, 1.71, 4.42], [1.84, 2.72, 0.31], [10.33, 10.54, 5.45], [5.48, 5.12, 2.77], [2.36, 0.49, 9.62], [3.43, 3.98, 6.02], [2.91, 1.24, 5.94], [1.77, 10.79, 1.56], [0.48, 4.61, 5.97]], "O": [[7.21, 6.66, 4.42], [6.35, 8.33, 6.96], [5.01, 8.96, 9.3], [3.13, 9.3, 6.98], [2.52, 1.82, 3.16], [3.62, 8.66, 1.19], [1.67, 3.52, 8.49], [7.55, 11.01, 1.96], [3.58, 5.9, 8.85], [9.38, 7.84, 5.46], [10.34, 0.57, 2.78], [10.37, 3.61, 10.04], [3.62, 7.0, 3.85], [10.28, 7.3, 9.4], [1.21, 7.14, 7.51], [4.11, 6.86, 6.58], [8.7, 9.63, 10.7], [1.25, 4.64, 3.21], [0.11, 8.79, 0.63], [0.78, 1.22, 7.59], [4.86, 3.38, 0.6], [0.29, 7.09, 3.48], [5.97, 8.5, 2.54], [6.76, 1.44, 6.6], [10.92, 0.64, 10.9], [5.08, 3.23, 8.32], [5.15, 6.28, 0.22], [7.67, 7.32, 10.41], [8.75, 9.56, 7.4], [2.1, 8.42, 9.7], [0.2, 2.17, 4.89], [0.28, 9.86, 8.69], [3.65, 10.26, 3.71], [9.01, 4.9, 3.94], [8.92, 4.93, 7.56], [4.7, 11.08, 1.0], [10.3, 3.0, 2.12], [7.4, 3.32, 2.47], [2.52, 6.03, 1.45], [6.24, 4.25, 6.06], [4.52, 0.63, 7.9], [7.45, 4.67, 0.13], [8.49, 1.7, 4.38], [6.39, 5.6, 8.64], [8.49, 2.15, 0.34], [6.69, 0.34, 10.04]], "Zr": [[6.92, 4.71, 4.2], [10.77, 3.98, 4.23], [1.63, 2.91, 6.47]]}}, "density": {"method": "The volume that VASP's r²SCAN+rVV10 gave after the learned potential's quench.", "known_error": "It was 4% from the measured density (root mean square) in 45 oxide glasses and dense films.", "g_per_cm3": 6.68}, "thermal_conductivity": {"method": "Calculated by the harmonic theory of Allen and Feldman, in r²SCAN+rVV10 without spin, by our plane-wave PAW DFT code. That relaxed the cell's atoms again at its volume, to 0.003 eV/Å, and found its force constants by perturbation theory, at 500 eV and Γ. They were interpolated to 4×4×4 wavevectors, with the long-ranged forces of the Born charges. A mode's diffusivity sums its couplings to the others by the heat flux, and we gave that sum's delta function a Gaussian's standard deviation of 1.1 meV, which is four spacings of the lower half of the modes. The modes have Bose–Einstein statistics, and the structure is frozen at every temperature. Anharmonicity, the long free paths of sound waves, any electrons' heat and a film's interfaces are left out.", "known_error": "It usually reads low, and it failed its check on films. For about 55 bulk oxide glasses at room temperature, it gave a median 0.8 of the measured value, and 0.65 to 1.1 for eight in ten. About a quarter of those were measured as diffusivities, which we multiplied by our own heat capacities. For 19 oxide and nitride films the median was 0.8 too, but that range was 0.5 to 1.6, and it predicted the changes between one laboratory's films no better than assuming none. In–Zn and In–Ga–Zn oxides read 0.45 to 0.75, and no oxide of Hf or Zr could be checked. Other temperatures are nearly unchecked, and the cold values can be much lower still, as Si₃N₄'s was at 100 K.", "at_300_k_w_per_m_k": 0.736, "along_x_y_and_z_at_300_k_w_per_m_k": [0.718, 0.801, 0.689], "by_temperature_w_per_m_k": {"100 K": 0.382, "150 K": 0.512, "200 K": 0.611, "250 K": 0.683, "300 K": 0.736, "400 K": 0.803, "500 K": 0.84, "600 K": 0.863}}, "dielectric_response": {"method": "Perturbation theory in r²SCAN+rVV10 by our DFT code, on a shifted 2×2×2 mesh, with the ions' part from the harmonic modes at Γ. One soft mode can dominate that part in a cell.", "known_error": "These weren't themselves checked against measurements. In 356 oxide cells both constants were a median 2% above those of a method in VASP, whose static constant erred by about 25% against measured oxides. That one was 1.6 to 1.8 times too high for five of nine films with much La or Zr, and only 0.4 to 0.6 of the four highest measured constants, those of Nb₂O₅, SrTa₂O₆, LaLuO₃ and a bismuth borate.", "electronic_dielectric_constant": 4.4, "static_dielectric_constant": 20.8, "mean_born_charges_e": {"Al": 2.71, "Hf": 4.63, "La": 4.15, "N": -2.88, "O": -2.47, "Zr": 4.47}}, "run_times": ["r²SCAN+rVV10 relaxation, perturbation theory with a field and Allen–Feldman sums in our DFT code (97 atoms): 800 s on 16 vCPUs (AMD EPYC)."]}